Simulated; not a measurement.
{"formula": "HgCl", "space_group": "I4/mmm", "property": "relaxed structure and ground state", "method": {"name": "r²SCAN+D3", "program": "dft", "in_general": "The crystal is relaxed with density functional theory in a plane-wave PAW code, using r²SCAN+D3, with spin. That is r²SCAN, a meta-GGA functional, with the D3(BJ) correction for dispersion forces. DFT starts from a learned potential's guess (PET-MAD or PET-OMat) where that lies near the starting structure, and from the starting structure too where the guess goes far. A few collinear magnetic orders are tried wherever a moment survives, and the relaxation keeps the starting symmetry unless such an order lowers it. All this is at 0 K, for perfectly ordered crystals, without zero-point energy, spin–orbit coupling or a Hubbard U. D3 adds an attraction between pairs of atoms, whose strength goes by their elements and their numbers of neighbours. It is used with Becke–Johnson damping and without its three-body term. D4 has one, but its pair terms differ too, since they depend on charges and have other fitted numbers. In the binding between layers, chains or molecules, that difference outweighed the triples in about half of 38 crystals that we compared. For some elements the pairs' strength can change abruptly with the number of neighbours, which put steps of up to 75 meV per atom in the energies of their measured crystals as we scaled the cells. Such steps turned up with Cr, Mn, Fe, Co, Ni, Ge, Mo, Tc, Ru, Pd, In, Sn, W, Re, Tl and Pb, though seldom with some of them."}, "structure": {"cell": {"a": 4.447, "c": 11.009}, "sites": [["Hg", "4e", 0, 0, 0.1162], ["Cl", "4e", 0, 0, 0.3386]], "relaxed_in": "r²SCAN+D3", "starting_structure": "a measured one from the Crystallography Open Database", "before_relaxation": {"space_group": "I4/mmm", "cell": {"a": 4.479, "c": 10.905}, "sites": [["Hg", "4e", 0, 0, 0.119], ["Cl", "4e", 0, 0, 0.3356]]}}, "values": {"volume_Å3_per_atom": 27.21, "density_g_per_cm3": 7.2, "formation_energy_eV_per_atom": -0.739, "band_gap_eV": 2.77, "least_direct_gap_eV": 3.43, "magnetic_order": "none"}, "measured": ["Measured at an unlisted temperature: a = 4.479 Å and c = 10.905 Å (Calos et al., Zeitschrift für Kristallographie 187, 305, 1989; COD 9008395). The relaxed volume is 0.5% smaller. In the measured cell, the relaxed fractional coordinates put every atom within 0.04 Å of its measured place."], "notes_on_the_results": {"notes": ["Relaxed HgCl: space group I4/mmm, 4 atoms in the primitive cell, 27.21 Å³ per atom, 7.20 g/cm³", "Neighbours: Hg has 5 Cl (1 at 2.45 and 4 at 3.18 Å) and 1 Hg at 2.56 Å. Cl has 5 Hg (1 at 2.45 and 4 at 3.18 Å).", "The strongest bonds, judged by their lengths, form separate Hg₂Cl₂ groups, and the shortest contact between those is Hg–Cl at 3.18 Å.", "Formation energy: −0.739 eV per atom, from solid Hg (space group R-3m) and Cl₂ molecules.", "Magnetism: no moments survive from a start with parallel spins.", "Band gap (r²SCAN+D3): 2.77 eV, indirect, from the zone-boundary point k = (0.5, 0, 0.5) to a point near k = (0.02, 0.02, 0.64). The least direct gap is 3.43 eV, at a point near k = (0, 0, 0.85). Here k is in the reciprocal axes of the conventional cell."]}, "run_times": {"this_calculation": ["r²SCAN+D3 single point (4 atoms, 75 k-points, spin-polarised): 7 s on 4 vCPUs (Intel Xeon).", "r²SCAN+D3 relaxation, 2 runs (4 atoms): 17 s (400 k-points, 2 steps) and 27 s (75 k-points, 9 steps) on 4 vCPUs (Intel Xeon).", "r²SCAN+D3 single point with band energies, 3 runs (4 atoms, 75 k-points): from 3 s (bands at 21 k-points) to 9 s (bands at 62 k-points) on 4 vCPUs, summing to 15 s.", "s-dftd3, D3 dispersion energies at several volumes (4 atoms): 1 s on 4 vCPUs (AMD EPYC).", "Together these used 4.5 vCPU-minutes."]}}